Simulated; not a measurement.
{"formula": "Ti2TeSe3", "space_group": "Pm", "property": "orbital make-up of the electronic states", "method": {"name": "r²SCAN+rVV10, with Löwdin's projections of the states", "program": "our DFT code", "known_error": "In our tests on 61 crystals, our DFT code and VASP agreed within 0.05 eV on a centre and 1 point on a share nine times in ten, but another choice of orbitals often changes a share by 10 to 60% of itself, and typically moves a centre by 0.1 eV, or by 0.3 for an early metal's d and 0.7 for a metal's p."}, "notes": ["Our DFT code projects the states on free atoms' orbitals, made orthogonal by Löwdin's method, and our own script averages over energy, so counts and shares are approximate.", "A shell's centre is the mean energy of the middle 80% of its filled states, over all its element's atoms, and its marks are the means around their 10% and 90% points. Its count includes its share of the bonds, so a formally empty shell has one too.", "Energies are from the Fermi level, and states are counted down to −17 eV. A shell may have gaps between its marks, so its centre is a mean and needn't be a level. Weight in a distant band can pull a mark far out, and the centre too.", "Densities of states are of both spins, and are converged to about 5%, except beside narrow peaks and in dips. Those at the Fermi level are averaged over about 0.1 eV, so beside a steep edge they take in its tail.", "The rest of the states lies in shells that aren't named, such as most elements' outer s, or in no orbital, as between the atoms. Most metals' empty p shells aren't projected on, so their neighbours' counts and shares take in part of that weight.", "These states are calculated without spin–orbit coupling, which would split Se 4p and Te 5p."], "structure": {"cell": {"a": 6.242, "b": 3.584, "c": 6.321, "beta": 89.86}, "sites": [["Ti", "1a", 0, 0, 0], ["Ti", "1b", 0.4856, 0.5, 0.0051], ["Te", "1a", 0.6609, 0, 0.7164], ["Se", "1a", 0.3255, 0, 0.2386], ["Se", "1b", 0.1596, 0.5, 0.7578], ["Se", "1b", 0.8238, 0.5, 0.2288]], "relaxed_in": "r²SCAN+rVV10", "starting_structure": "a calculated one from the Open Quantum Materials Database"}, "values": {"filled_shells": {"Ti 3d": {"electrons_per_atom": 2.7, "centre_eV": -2.88, "lower_mark_eV": null, "upper_mark_eV": -1.0}, "Te 5s": {"electrons_per_atom": 1.8, "centre_eV": -11.13, "lower_mark_eV": -11.6, "upper_mark_eV": -8.0}, "Te 5p": {"electrons_per_atom": 4.3, "centre_eV": -2.64, "lower_mark_eV": -4.8, "upper_mark_eV": -1.0}, "Se 4p": {"electrons_per_atom": 4.5, "centre_eV": -3.21, "lower_mark_eV": -4.8, "upper_mark_eV": -1.5}}, "states_at_the_fermi_level_per_eV_per_atom": 0.24, "mean_states_per_eV_per_atom_in_ranges_from_the_fermi_level": {"−1.5 to 0 eV": 0.38, "−0.3 to 0 eV": 0.15, "0 to 0.3 eV": 0.46, "0 to 1.5 eV": 0.99}, "shares_at_the_fermi_level_percent": {"Ti 3d": 73, "Se 4p": 16, "Te 5p": 7, "the rest": 4}, "states_at_the_fermi_level_per_eV_per_atom_of_its_element": {"Ti 3d": 0.54, "Te 5s": 0.005, "Te 5p": 0.1, "Se 4p": 0.078}}, "ground_state": {"method": "r²SCAN+rVV10", "program": "our DFT code", "energy_above_hull_meV_per_atom": 4, "magnetic_order": "none"}, "notes_on_the_results": {"notes": ["Part of Ti 3d lies far down, among the s bands, which pull its lower mark down to −6.8 eV, so that isn't given as a value.", "Within 1.5 eV of the Fermi level the density of states, per eV and atom and averaged over about 0.1 eV, is highest (2.53) at +1.30 eV. Within 1.5 eV of the Fermi level it is lowest (0.14) at −0.15 eV."]}, "run_times": {"this_property": ["Our DFT code, r²SCAN+rVV10 single point with density of states (6 atoms, 360 k-points, 2,178-point k-mesh for the density of states): 44 s on 16 vCPUs (AMD EPYC)."]}}